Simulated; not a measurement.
{"formula": "Cs3ScF6", "space_group": "P4/mnc", "property": "relaxed structure and formation energy", "method": {"name": "r²SCAN", "program": "dft", "known_error": "On oxides and halides in our tests, it missed measured formation enthalpies by 0.07 eV per atom and volumes by 1% on average. Its competing phases and elements may have used any of our builds. Put on one zero, their energies agreed within 0.13 meV per atom in nine of ten, but about one magnetic run in fifty ended in another state."}, "notes": ["A learned potential took the relaxation's first steps, and DFT finished it. No distortion of lower symmetry was looked for, except any that an order of spins or orbitals brings, so the crystal may be unstable against one.", "The hull is built from a list of measured and predicted phases of these elements, in the same method. Most of those were relaxed by a learned potential and then loosely by DFT, which in a few left the potential's cell as it was.", "In our tests the cohesive energies of 22 transition metals missed by 0.4 eV per atom on average, and a compound carries its elements' errors in proportion.", "A label such as Cs1 counts that element's sites, in the structure's order.", "The formation energy is relative to bcc Cs, hcp Sc (ferromagnetic in r²SCAN, unlike the real metal; the moments lower that metal by about 40 meV per Sc atom) and F₂ molecules.", "The relaxed crystal is itself among the listed phases, one from the Materials Project.", "The gap of a halide in r²SCAN is typically 25 to 35% too narrow, by our tests."], "structure": {"cell": {"a": 6.682, "c": 9.826}, "sites": [["Cs", "2a", 0, 0, 0], ["Cs", "4d", 0, 0.5, 0.25], ["Sc", "2b", 0, 0, 0.5], ["F", "4e", 0, 0, 0.2931], ["F", "8h", 0.2295, 0.3648, 0]], "relaxed_in": "r²SCAN", "before_relaxation": {"source": "a calculated one from the Materials Project", "space_group": "P4/mnc", "cell": {"a": 6.69, "c": 9.809}, "sites": [["Cs", "2a", 0, 0, 0], ["Cs", "4d", 0, 0.5, 0.25], ["Sc", "2b", 0, 0, 0.5], ["F", "4e", 0, 0, 0.2922], ["F", "8h", 0.2305, 0.3616, 0]]}}, "values": {"formation_energy_eV_per_atom": -3.546, "energy_above_hull_meV_per_atom": 0, "cohesive_energy_eV_per_atom": 4.68, "band_gap_eV": 7.23, "gap_is_direct": false, "least_direct_gap_eV": 7.33, "density_g_per_cm3": 4.22, "volume_Å3_per_atom": 21.94, "magnetic_order": "none", "dimensions_of_bonding": 3, "is_polar": false, "nearest_neighbours_Å": {"Sc–F": 2.02, "Cs–F": 2.88}, "neighbours": {"Cs1": "6 F at 2.88 Å [CsF₆ octahedron]", "Cs2": "8 F (4 at 3.03 and 4 at 3.37 Å) [4 more F at 3.90 Å]", "Sc": "6 F (4 at 2.02 and 2 at 2.03 Å) [ScF₆ octahedron]", "F1": "1 Sc at 2.03 Å and 5 Cs (1 at 2.88 and 4 at 3.37 Å)", "F2": "1 Sc at 2.02 Å and 3 Cs (1 at 2.88 and 2 at 3.03 Å)"}, "lowest_mixture_of_other_formulas": [{"formula": "Cs2ScF5", "space_group": "Pnma", "share_of_atoms": 0.8, "formation_energy_eV_per_atom": -3.702, "structure_is_by_analogy": true}, {"formula": "CsF", "space_group": "Fm-3m", "share_of_atoms": 0.2, "formation_energy_eV_per_atom": -2.856, "structure_is_from": "the Materials Project"}], "energy_above_that_mixture_meV_per_atom": -13}, "notes_on_the_results": {"notes": ["Another structure of this formula, one built by analogy with a form of Na₃ScF₆, in space group P2_1/c, lies 1 meV per atom below the crystal, which counts as a tie, and has nearly the same volume.", "No moments survive from a start with parallel spins.", "The band gap is indirect, from a point near k = (0.4, 0, 0) to Γ. The least direct gap lies at Γ. Here k is in the reciprocal axes of the conventional cell."]}, "run_times": {"relaxation_and_ground_state": ["The learned potential PET-MAD, first guess at the structure, which DFT may not use (20 atoms): 12 s on 4 vCPUs (Intel Xeon).", "r²SCAN single point, 2 runs (20 atoms): 14 s (96 k-points) and 49 s (36 k-points, spin-polarised) on 4 vCPUs (AMD EPYC).", "r²SCAN relaxation (20 atoms, 36 k-points, 4 steps): 21 s on 4 vCPUs (Intel Xeon 6975P-C).", "r²SCAN single point with band energies, 2 runs (20 atoms, 36 k-points): 19 s (bands at 15 k-points) and 22 s (bands at 33 k-points) on 4 vCPUs (Intel Xeon 6975P-C).", "Together these used 9.1 vCPU-minutes."]}}